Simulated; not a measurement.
{"formula": "CaYAu3", "space_group": "Cmcm", "property": "relaxed structure and formation energy", "method": {"name": "r²SCAN", "program": "our DFT code", "known_error": "On alloys and other crystals with few anions or none in our tests, it missed measured formation enthalpies by 0.05 eV per atom and volumes by 1.5% on average. Its competing phases and elements may have used any of our builds. Put on one zero, their energies agreed within 0.13 meV per atom in nine of ten, but about one magnetic run in fifty ended in another state."}, "notes": ["A learned potential took the relaxation's first steps, and DFT finished it. No distortion of lower symmetry was looked for, except any that an order of spins or orbitals brings, so the crystal may be unstable against one.", "The values with spin–orbit coupling rest on a further run, with no atom moved. All the others leave it out. In our tests on six compounds, our DFT code and VASP differed by 0.01 eV per atom on average in the coupling's effect on the formation energy.", "The hull is built from a list of measured and predicted phases of these elements, in the same method. Most of those were relaxed by a learned potential and then loosely by DFT, which in a few left the potential's cell as it was.", "In our tests the cohesive energies of 22 transition metals missed by 0.4 eV per atom on average, and a compound carries its elements' errors in proportion.", "The states at the Fermi level are averaged over about 0.1 eV.", "A label such as Au1 counts that element's sites, in the structure's order.", "The formation energy is relative to fcc Ca, hcp Y (ferromagnetic in r²SCAN, unlike the real metal; the moments lower that metal by about 40 meV per Y atom) and fcc Au.", "Our list of phases has no other structure of this formula, so none was compared."], "values": {"formation_energy_eV_per_atom": -0.786, "energy_above_hull_meV_per_atom": 107, "cohesive_energy_eV_per_atom": 4.08, "band_gap_eV": 0.0, "states_at_fermi_level_per_eV_per_atom": 0.63, "unenhanced_sommerfeld_coefficient_mJ_per_K2_per_mol_of_atoms": 1.48, "density_g_per_cm3": 10.32, "volume_Å3_per_atom": 23.16, "magnetic_order": "none", "formation_energy_with_spin_orbit_eV_per_atom": -0.802, "band_gap_with_spin_orbit_eV": 0.0, "states_at_fermi_level_with_spin_orbit_per_eV_per_atom": 0.64, "dimensions_of_bonding": 3, "is_polar": false, "nearest_neighbours_Å": {"Au–Au": 2.69, "Ca–Au": 2.96, "Y–Au": 3.13}, "neighbours": {"Ca": "7 Au (4 at 2.96, 2 at 3.12 and 1 at 3.23 Å) and 6 Ca (2 at 3.65 and 4 at 3.75 Å)", "Y": "12 Au at 3.13 to 3.64 Å and 2 Y at 3.65 Å", "Au1": "2 Au at 2.80 Å, 5 Ca (4 at 2.96 and 1 at 3.23 Å) and 2 Y at 3.64 Å", "Au2": "3 Au (2 at 2.69 and 1 at 2.70 Å) and 6 Y (4 at 3.13 and 2 at 3.38 Å)", "Au3": "3 Au (1 at 2.70 and 2 at 2.80 Å), 2 Ca at 3.12 Å and 4 Y at 3.18 Å"}, "lowest_mixture_of_other_formulas": [{"formula": "YAu2", "space_group": "I4/mmm", "share_of_atoms": 0.6, "formation_energy_eV_per_atom": -0.919, "structure_is_from": "the Materials Project"}, {"formula": "CaAu", "space_group": "P2_1/m", "share_of_atoms": 0.4, "formation_energy_eV_per_atom": -0.853, "structure_is_by_analogy": true}], "energy_above_that_mixture_meV_per_atom": 107}, "structure": {"cell": {"a": 3.651, "b": 28.898, "c": 4.39}, "sites": [["Ca", "4c", 0, 0.2078, 0.25], ["Y", "4c", 0, 0.9285, 0.25], ["Au", "4c", 0, 0.3194, 0.25], ["Au", "4c", 0, 0.5268, 0.25], ["Au", "4c", 0, 0.6202, 0.25]], "relaxed_in": "r²SCAN", "before_relaxation": {"source": "a guess, made by putting other elements into a known structure and scaling its cell", "space_group": "Cmcm", "cell": {"a": 3.689, "b": 27.777, "c": 4.546}, "sites": [["Ca", "4c", 0, 0.2078, 0.25], ["Y", "4c", 0, 0.9265, 0.25], ["Au", "4c", 0, 0.3181, 0.25], ["Au", "4c", 0, 0.5256, 0.25], ["Au", "4c", 0, 0.6228, 0.25]]}}, "notes_on_the_results": {"notes": ["No lower state came from starting with parallel or opposed spins."]}, "run_times": {"relaxation_and_ground_state": ["The learned potential PET-MAD, first guess at the structure, which DFT may not use (10 atoms): 13 s on 4 vCPUs (AMD EPYC).", "Our DFT code, r²SCAN single point, 9 runs (10 atoms): from 11 s (140 k-points, light settings) to 27 s (140 k-points, spin-polarised, light settings) on 4 vCPUs (AMD EPYC), summing to 2.8 min.", "Our DFT code, r²SCAN single point, 5 runs: from 15 s (10 atoms, 540 k-points) to 32 s (20 atoms, 100 k-points, spin-polarised, light settings) on 16 vCPUs (AMD EPYC), summing to 1.9 min.", "Our DFT code, r²SCAN relaxation, 2 runs (10 atoms): 27 s (336 k-points, 9 steps) and 30 s (540 k-points, 5 steps) on 16 vCPUs (AMD EPYC).", "Our DFT code, r²SCAN single point with band energies (10 atoms, 405 k-points, bands at 179 k-points): 18 s on 16 vCPUs (AMD EPYC).", "Our DFT code, r²SCAN single point with density of states (10 atoms, 100 k-points, 800-point k-mesh for the density of states): 11 s on 16 vCPUs (AMD EPYC).", "Our DFT code, r²SCAN+SOC single point with density of states (10 atoms, 100 k-points, 800-point k-mesh for the density of states): 47 s on 16 vCPUs (AMD EPYC).", "Together these used 78 vCPU-minutes."]}}